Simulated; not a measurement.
{"formula": "Ca2SnO4", "space_group": "Imma", "property": "point defect", "of": {"defect": "Pm on Ca's site", "site": ["Ca", "4e", 0, 0.25, 0.6114]}, "method": {"name": "HSE06 supercell at one k-point, with the atoms held where r²SCAN left them after a search in PBEsol, and corrected for its size, with the 4f electrons of Pm held in the core, as many as Pm³⁺ has", "program": "VASP 6.6.1, with our DFT code for the band gap and the permittivities, and pydefect 0.10.1 for the correction", "known_error": "This sort of defect wasn't checked systematically, but donors' levels deeper than 0.1 eV were 0.3 eV from measured ones on average, and anion vacancies' 0.5 eV; any level at which the 4f shell of Pm gains or loses an electron is missing, and so is any charge that needs one."}, "notes": ["Charges from +1 to −1 were calculated, in a supercell of 70 atoms whose images lie 9.5 Å apart. There, at one mean-value k-point, away from Γ, VASP relaxed twelve defect structures with PBEsol, and then, with r²SCAN, the best at each charge that the defect held. A relaxation stops, often at its first step in the second functional, once it is predicted to gain under 4 meV more in the first or 8 meV in the second, and that gain is counted. One that runs out of steps may have up to 50 meV left. The size correction (after Kumagai and Oba) uses a static permittivity of 8.2 to 10.6 by axis. Of two sites it is on the one that is lowest at a charge of +1, by 0.20 eV in PBEsol. Its other charges were started only there, and on another site its levels may differ.", "VASP then ran HSE06 on three of the defect's structures and on the perfect cell, with the atoms held. Those are the states that were stable in r²SCAN or might become so, and the hybrid hasn't tested any other charge. The valence-band top is the perfect cell's highest level, moved by r²SCAN's step from its k-point to the true top, and the gap of 3.7 eV is HSE06's by our DFT code. These values leave out spin–orbit coupling, which hardly changes the ground state's gap.", "Only the nearest neighbours are listed, so longer bonds may be left out.", "The remaining notes are on the crystal's structure and ground state.", "The gap in r²SCAN is typically 20 to 30% too narrow, by our tests."], "caution": "Some of these results are doubtful; see the notes after them.", "structure": {"cell": {"a": 6.474, "b": 6.645, "c": 9.523}, "sites": [["Ca", "4a", 0, 0, 0], ["Ca", "4e", 0, 0.25, 0.6114], ["Sn", "4c", 0.25, 0.25, 0.25], ["O", "8h", 0, 0.0373, 0.2486], ["O", "8i", 0.24, 0.25, 0.0364]], "relaxed_in": "r²SCAN", "starting_structure": "a guess, made by putting other elements into another crystal's structure, and relaxing or resizing it with learned potentials"}, "values": {"host_band_gap_eV": 3.74, "stable_charges": [1, 0], "transition_levels": [{"charges": "+1/0", "above_valence_band_eV": 3.68, "below_conduction_band_eV": 0.06, "kind": "shallow donor"}]}, "ground_state": {"method": "r²SCAN", "program": "our DFT code", "energy_above_hull_meV_per_atom": 77, "magnetic_order": "none"}, "notes_on_the_results": {"notes": ["As the Fermi level rises through the gap, the defect's charge goes from +1 to 0. (+1/0) is shallow: no deeper state of its electron was found, and a hydrogen-like model with a calculated band mass of 0.38 free-electron masses binds it by roughly 0.059 eV. No negative state was found to be stable in the gap (though the crossing (+1/−1) lies only 0.15 eV inside the conduction band).", "Counting from the valence-band top, the study from r²SCAN's energies, in the same gap, has (+1/0) shallow, about 0.059 eV from the conduction-band bottom by a hydrogen-like model.", "At a charge of +1, it has 4 O at 2.16 to 2.31 Å, where Ca had 4 O at 2.19 to 2.33 Å.", "In HSE06 some of the charge is in a band at a charge of 0, so that state is left out.", "The 4f electrons of Pm are held in the core, so any band edge, level or trapping that they would bring is left out. At a charge of −1 the extra electrons spread widely from each of the search's usual starting structures that settled in PBEsol, whose conduction band lies too low. So four distorted starting structures were relaxed again at a k-point where that band lies 0.80 eV higher. The lowest structure that kept those electrons localised was relaxed in r²SCAN at the usual k-point, and kept them there too.", "These further numbers aren't settled. A state at a charge of 0 isn't counted, since some of the charge is in a band. If it is counted, then by HSE06's own states, at +1, 0 and −1, (+1/0) lies 0.25 eV inside the conduction band. The energy of so spread an electron depends on the cell. At its one k-point, the perfect crystal's lowest empty level lies 0.57 eV above the conduction-band bottom, and the electron gains up to 0.13 eV by exchange with itself.", "A shallow level's depth isn't the hybrid's own, since the model takes its mass and permittivity from the study in r²SCAN. HSE06 often makes so wide a gap too narrow, by a few tenths of an eV or, in the widest, by over 2 eV, so levels may lie further from one edge or both than is given, and one just inside the true gap may be missed.", "The remaining notes are on the crystal's structure and ground state.", "The crystal lies 77 meV per atom above another structure of this formula, a measured one (COD 1529022) in space group Pbam."]}, "run_times": {"this_property": ["Our DFT code, r²SCAN single point (14 atoms, 48 k-points): 10 s on 4 vCPUs (AMD EPYC).", "Our DFT code, HSE06 single point with band energies (14 atoms, 48 k-points, bands at 2 k-points): 51 s on 16 vCPUs (AMD EPYC).", "Our DFT code, r²SCAN single point with band energies (14 atoms, 5×5×5 k-mesh, bands at 4 k-points): 15 s on 4 vCPUs (AMD EPYC).", "Our DFT code, r²SCAN DFPT Γ-point phonons, permittivity and Born charges with their ground state (14 atoms, 48 k-points, further k-points of its own for the field's response): 21 s on 16 vCPUs (AMD EPYC).", "pydefect, finite-size charge corrections, 20 runs: 1 to 3 s each on 4 vCPUs (AMD EPYC), summing to 42 s.", "Its runs, timed or not, include those on the perfect crystal, and the semilocal search for the defect's structures."]}}